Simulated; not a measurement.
{"formula": "SrIrGa6", "space_group": "P4/mmm", "property": "plasma frequency and Fermi velocity", "method": {"name": "r²SCAN", "program": "The DFT code and BoltzTraP2 26.3.1", "known_error": "In our tests on 28 metals, its plasma frequencies missed the measured ones by 13% in the median and were mostly too high, most of all in the magnets Fe and FeSn, at 1.7 and 2.6 times the measured."}, "notes": ["BoltzTraP2 interpolated the bands from 324 irreducible k-points. The sums over the Fermi surface are at 300 K, without spin–orbit coupling. The plasma frequency is Drude's, unscreened. All electrons are taken to have one mean free path λ, which isn't calculated. Correlations that make electrons heavier are left out."], "structure": {"cell": {"a": 4.311, "c": 8.286}, "sites": [["Sr", "1a", 0, 0, 0], ["Ir", "1b", 0, 0, 0.5], ["Ga", "2h", 0.5, 0.5, 0.1493], ["Ga", "4i", 0, 0.5, 0.3345]], "relaxed_in": "r²SCAN", "starting_structure": "a calculated one from the Alexandria database"}, "values": {"plasma_frequency_eV": 5.16, "rms_fermi_velocity_1e5_m_per_s": 7.88, "resistivity_times_mean_free_path_1e-16_ohm_m2": 15.4, "lowest_plasma_frequency_eV": 4.02, "highest_plasma_frequency_eV": 5.64, "resistivity_times_mean_free_path_along_best_axis_1e-16_ohm_m2": 12.9, "resistivity_times_mean_free_path_along_worst_axis_1e-16_ohm_m2": 25.1}, "ground_state": {"method": "r²SCAN", "program": "dft", "energy_above_hull_meV_per_atom": 16, "magnetic_order": "none"}, "notes_on_the_results": {"notes": ["The plasma frequency is 5.64 eV in the ab plane and 4.02 along c, with a root mean square of 5.16. On their own k-mesh, these sums have 0.32 states per eV and atom at the Fermi level.", "The resistivity times λ is 12.9 × 10⁻¹⁶ Ω m² in the ab plane and 25.1 along c, with a harmonic mean of 15.4."]}, "run_times": {"this_property": ["r²SCAN single point with band energies, 2 runs (8 atoms, 294 k-points): 16 s (bands at 60 k-points) and 19 s (bands at 140 k-points) on 4 vCPUs (AMD EPYC).", "r²SCAN single point with band energies, 3 runs (8 atoms, 294 k-points): from 11 s (bands at 324 k-points) to 15 s (bands at 320 k-points) on 16 vCPUs (AMD EPYC), summing to 39 s.", "BoltzTraP2, band interpolation and Boltzmann transport, 3 runs (8 atoms, 4 bands): from 10 s (60 irreducible k-points) to 12 s (324 irreducible k-points) on 4 vCPUs (AMD EPYC), summing to 33 s.", "Together these used 15 vCPU-minutes."]}}